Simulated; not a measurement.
{"formula": "Li2TaNbO6", "space_group": "R3", "property": "dielectric response", "method": {"name": "r²SCAN perturbation theory, at 0 K", "program": "dft", "known_error": "In our tests against measurements, in r²SCAN, electronic permittivities under 5, in transition metals' compounds, were typically 10% off (4 crystals), and static ones from 20 to 40 were 16% off (20, mostly measured at room temperature)."}, "notes": ["The indices and the reflectance, at normal incidence, hold well below the gap and above the vibrations, and the polarisability is by Clausius and Mossotti's relation. A single permittivity is a mean over directions, and the single index and the reflectance follow from the mean electronic permittivity. The principal indices are listed lowest first, and the birefringence is their spread.", "Tensors have x along a and y in the plane of a and b, and a Born tensor is that of the atom at its site's listed position, with a row for each direction of the field. An element's sites are numbered in the structure's order.", "The listed frequencies are harmonic, at Γ and transverse, with each degenerate set given once. Stability away from Γ wasn't calculated.", "The static permittivity is for a cell that keeps its shape, so it leaves out any part from a piezoelectric strain.", "The values leave out spin–orbit coupling.", "The remaining notes are on the crystal's structure and ground state.", "In a wide-gap oxide of Ti, V, Nb, Ta, Mo or W, the gap in r²SCAN is typically 0 to 15% below the measured edge of absorption, by our tests."], "caution": "Some of these results are doubtful; see the notes after them.", "values": {"static_permittivity": 36.9, "electronic_permittivity": 4.79, "ionic_permittivity": 32.1, "refractive_index": 2.19, "principal_refractive_indices": [2.175, 2.197, 2.197], "birefringence": 0.021, "reflectance_below_the_gap": 0.139, "electronic_polarisability_Å3_per_formula_unit": 14.1, "static_permittivity_tensor": [[40.9, 0, 0], [0, 40.9, 0], [0, 0, 28.9]], "electronic_permittivity_tensor": [[4.82, 0, 0], [0, 4.82, 0], [0, 0, 4.73]], "born_charges_e": [{"site": "Li1", "mean": 1.13, "tensor": [[1.17, -0.22, 0], [0.22, 1.17, 0], [0, 0, 1.06]]}, {"site": "Li2", "mean": 1.12, "tensor": [[1.18, 0.19, 0], [-0.19, 1.18, 0], [0, 0, 1.0]]}, {"site": "Ta", "mean": 7.12, "tensor": [[7.22, 1.54, 0], [-1.54, 7.22, 0], [0, 0, 6.92]]}, {"site": "Nb", "mean": 7.03, "tensor": [[7.14, -1.42, 0], [1.42, 7.14, 0], [0, 0, 6.81]]}, {"site": "O1", "mean": -2.73, "tensor": [[-1.63, 0.17, 0.1], [0.26, -3.91, -1.76], [0.14, -1.73, -2.65]]}, {"site": "O2", "mean": -2.74, "tensor": [[-3.15, 1.18, -1.5], [1.15, -2.44, 1.03], [-1.4, 1.01, -2.61]]}], "infrared_active_frequencies_cm-1": [150, 201, 216, 233, 261, 270, 304, 321, 355, 361, 379, 398, 446, 458, 580, 609, 664, 902], "permittivity_that_each_adds": [15.1, 0.33, 0.1, 6.66, 3.32, 0.03, 0.03, 1.92, 0.05, 1.36, 0.15, 0.01, 0.1, 0.0, 1.94, 0.96, 0.03, 0.0], "other_optical_frequencies_cm-1": [], "highest_polar_longitudinal_frequency_cm-1": 902}, "structure": {"cell": {"a": 5.136, "c": 13.84}, "sites": [["Li", "3a", 0, 0, 0], ["Li", "3a", 0, 0, 0.4965], ["Ta", "3a", 0, 0, 0.7152], ["Nb", "3a", 0, 0, 0.2159], ["O", "9b", 0.0456, 0.3437, 0.7814], ["O", "9b", 0.0466, 0.7029, 0.2817]], "relaxed_in": "r²SCAN", "starting_structure": "an ordered model of a disordered alloy, made by putting other elements into a structure from the Materials Project or the Crystallography Open Database and relaxing it with the learned potential PET-OMat"}, "ground_state": {"method": "r²SCAN", "program": "dft", "energy_above_hull_meV_per_atom": 2, "magnetic_order": "none"}, "notes_on_the_results": {"notes": ["The k-mesh may be coarse for the vibrations. It wasn't refined further, since a small error in their forces would change the static permittivity by under 4%.", "Of the 32.1 that the ions add to the mean permittivity, 15.1 comes from the vibration at 150 cm⁻¹ (kinetic energy 61% O, 19% Ta and 18% Nb), 6.66 from that at 233 cm⁻¹ (69% O, 16% Nb and 11% Li) and 3.32 from that at 261 cm⁻¹ (90% O). The polar vibrations' mean frequency, weighted by what each adds and taken over inverse squares, is 190 cm⁻¹.", "The lowest optical vibration's kinetic energy is 61% O, 19% Ta and 18% Nb, and the highest one's 99% O."]}, "run_times": {"this_property": ["r²SCAN DFPT Γ-point phonons, permittivity and Born charges with their ground state (10 atoms, 98 k-points, 98-point k-mesh for the density and further k-points of its own for the field's response): 14 s on 16 vCPUs (AMD EPYC)."]}}